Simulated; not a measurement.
{"formula": "Ca3Ge5", "space_group": "P-62m", "property": "electric field gradients and quadrupole couplings", "method": {"name": "r²SCAN", "program": "dft", "known_error": "In our tests on 74 crystals, 83 quadrupole couplings of various elements lay typically 10% from the measured ones, and within 25% four times in five, though small ones can be far off."}, "notes": ["The gradients are for atoms at rest. Vzz is the tensor's principal value of largest size. A coupling is the size of eQVzz/h, for the isotope's tabulated quadrupole moment Q (Stone, IAEA, INDC(NDS)-0833, 2021). A site's number counts its element's sites in the structure's order."], "caution": "Some of these results are doubtful; see the notes after them.", "values": {"sites": {"Ca": {"Vzz_1e21_V_per_m2": -0.76, "asymmetry": 0.61, "Vzz_axis": "at right angles to c", "isotope": "43Ca", "quadrupole_coupling_size_MHz": 0.748, "highest_NQR_line_MHz": 0.154}, "Ge1": {"Vzz_1e21_V_per_m2": -3.46, "asymmetry": 0.0, "isotope": "73Ge", "quadrupole_coupling_size_MHz": 16.4, "highest_NQR_line_MHz": 2.74}, "Ge2": {"Vzz_1e21_V_per_m2": -9.91, "asymmetry": 0.36, "isotope": "73Ge", "quadrupole_coupling_size_MHz": 47.0, "highest_NQR_line_MHz": 7.75}}}, "structure": {"cell": {"a": 7.065, "c": 4.347}, "sites": [["Ca", "3f", 0.344, 0, 0], ["Ge", "2d", "1/3", "2/3", 0.5], ["Ge", "3g", 0.7043, 0, 0.5]], "relaxed_in": "r²SCAN", "starting_structure": "a guess, made by putting other elements into another crystal's structure, and relaxing or resizing it with learned potentials"}, "ground_state": {"method": "r²SCAN", "program": "dft", "energy_above_hull_meV_per_atom": 55, "magnetic_order": "none"}, "notes_on_the_results": {"notes": ["At Ge1 and Ge2, a coarser mesh of k-points may change the gradient by up to a quarter, or by 0.04 × 10²¹ V/m² where it is small.", "The remaining notes are on the crystal's structure and ground state.", "Learned potentials relaxed some other structures of this formula and put them higher, and DFT didn't calculate them, so one may still be lower."]}, "run_times": {"this_property": ["r²SCAN single point with electric field gradients (8 atoms, 2,736 k-points): 14 s on 16 vCPUs (AMD EPYC).", "r²SCAN single point with electric field gradients (8 atoms, 1,215 k-points): 28 s on 4 vCPUs (AMD EPYC).", "Together these used 5.6 vCPU-minutes."]}}